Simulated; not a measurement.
{"formula": "CeRhPbH2", "space_group": "P6_3/mmc", "property": "Bader charges", "method": {"name": "r²SCAN, with Bader's analysis of the density", "program": "our DFT code", "known_error": "In our tests on over 100 crystals, our DFT code's and VASP's mean charges of an element differed by 0.01 e in the median, and by about 0.3 e at most, in perchlorates, where our DFT code's match a calculation with all the electrons."}, "notes": ["A Bader charge is not an oxidation state: in a salt it's usually smaller, and in an alloy it also counts how the atoms share the space.", "Our own script averages the atoms' charges, and gives any maximum of the density on a bond between two like atoms of a non-metal or metalloid to those atoms.", "Electrons between the atoms, as in an electride, count as an atom's unless the density has a maximum there.", "The values leave out spin–orbit coupling.", "The remaining notes are on the crystal's structure and ground state.", "r²SCAN leaves the 4f electron of trivalent Ce at the Fermi level, which can make an insulator a metal. A partly filled 4f shell has several states in r²SCAN, and a calculation can end in one that is up to 0.1 eV per atom above the lowest.", "r²SCAN can give a metal moments that are too large, or that the real one lacks, and can choose the wrong order."], "caution": "The crystal's structure or ground state is in some doubt; see the notes after the results.", "structure": {"cell": {"a": 4.677, "c": 8.311}, "sites": [["Ce", "2a", 0, 0, 0], ["Rh", "2c", "1/3", "2/3", 0.25], ["Pb", "2d", "1/3", "2/3", 0.75], ["H", "4f", "1/3", "2/3", 0.047]], "relaxed_in": "r²SCAN", "starting_structure": "a calculated one, made by putting other elements into a structure from the Materials Project or the Crystallography Open Database and relaxing it with the learned potential PET-OMat"}, "values": {"mean_charges_e": {"Ce": 1.63, "Rh": -0.73, "Pb": -0.11, "H": -0.4}, "mean_basin_volumes_Å3": {"Ce": 21.1, "Rh": 20.7, "Pb": 24.4, "H": 6.3}}, "ground_state": {"method": "r²SCAN", "program": "our DFT code", "energy_above_hull_meV_per_atom": 0, "magnetic_order": "ferromagnetic", "kind_of_order_is_decided_in_this_method": false}, "notes_on_the_results": {"notes": ["The remaining notes are on the crystal's structure and ground state.", "The magnetic order is undecided, since the lowest states are too close to rank with confidence."]}, "run_times": {"this_property": ["Our DFT code, r²SCAN single point with Bader charges (10 atoms, 648 k-points, spin-polarised): 3.1 min on 4 vCPUs (Intel Xeon)."]}}